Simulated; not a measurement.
{"guest": "Ir", "face": "Cu(111)", "about": "Ir in place of Cu, from the face inwards. That bears on whether it gathers at the face of a growing film of Cu, or is buried in it.", "method": "Plane-wave PAW DFT in VASP 6.6.1, with its usual datasets at 450 eV. rev-vdW-DF2 made the structures, from the proposals of the learned potential PET-MAD. RPBE, BEEF-vdW and r²SCAN+rVV10 are single points on those, with all lengths scaled to each one's own lattice. The face is an ideal one, in a small cell with no other defect, and energies are electronic unless they say otherwise. The slab is Cu54, 10.4 Å thick with its lowest 18 atoms held, in a cell of 0.51 nm² by 23.9 Å. Its k-mesh is 3×3 for structures and 7×7 for energies, which are extrapolated from a Gaussian smearing of 0.2 eV, and have a dipole correction. The slab's runs have no spin, and each state was tested for a magnet from one start in rev-vdW-DF2. Against rev-vdW-DF2's, lengths are +2.0% in RPBE, +1.6% in BEEF-vdW, -1.0% in r²SCAN+rVV10. The guest is counted from solid Ir, and the atom that it replaces from solid Cu.", "search": "One Cu atom was replaced in each of 3 of its planes. At each site, PET-MAD relaxed 32 starts up to 1.5 Å off the site, and DFT the lowest one or two that stayed within 2.4 Å of it and left the other atoms on theirs. Any structure in which whole planes of the film had slid was set aside, even if lower, since these values are for the unfaulted film. The guest may be lower between the atoms, on top of the face, or where a neighbour has filled the site, none of which is sought here, and nor is any barrier.", "known_errors": ["Our check against measurements, mostly quoted ones, had only lone atoms in pure metals, with no halogen and only two on a lattice site. It added the interstitials' zero-point energies. For the deepest H's energy against the enthalpy of solution in the bulk, in 14 cases (H), rev-vdW-DF2 was off by a mean 0.11 eV (24% of their mean size), and by 21% in the changes between them, which met our mark. The first figure is 42% in RPBE, 52% in BEEF-vdW and 23% in r²SCAN+rVV10. For the face's state against the deepest, beside the enthalpy of segregation, in 15 cases (C, S, Si and H), rev-vdW-DF2 was off by a mean 0.29 eV (23% of their mean size), and by 56% in the changes between them, which missed our mark. The first figure is 25% in RPBE, 25% in BEEF-vdW and 30% in r²SCAN+rVV10. Those on a lattice site were off by 0.70 eV (50%) and 0.75 eV (79%), against measurements that we had marked beforehand as weak.", "In random samples, the differences between a case's states and tops moved by a mean 0.01 eV (1% of their mean size) and at most 0.10 eV, in 174 cases, with two more k-points each way in rev-vdW-DF2. Lone atoms' formation energies then moved by a mean 0.01 eV (1% of their mean size) and at most 0.14 eV, in 171 cases. The Bader charges' grid wasn't tested.", "Our DFT code, a second code with its own datasets, differed on the energies between states and tops by a mean 0.02 eV (1% of their mean size) and at most 0.14 eV, in 122 cases, and in r²SCAN+rVV10 by a mean 0.02 eV (1% of their mean size) and at most 0.15 eV, in 122 cases. It didn't repeat the formation energies.", "On lattice sites, a larger slab moved those differences in rev-vdW-DF2 by a mean 0.11 eV (13% of their mean size) and at most 0.53 eV, in 18 cases, and the formation energies by a mean 0.09 eV (5% of their mean size) and at most 0.59 eV, in 20 cases.", "Between the atoms, a larger slab moved those differences in rev-vdW-DF2 by a mean 0.08 eV (4% of their mean size) and at most 0.37 eV, in 9 cases, and the formation energies by a mean 0.05 eV (4% of their mean size) and at most 0.20 eV, in 9 cases.", "With three times the starts, on the same potential, 1 of 119 states and 1 of 15 tops were new or over 0.05 eV lower."], "sites": [{"site_under_the_outermost_atoms_Å": 0.0, "the_guest_lies": "in the site", "formation_energy_eV": {"rev-vdW-DF2": 0.59, "RPBE": 0.49, "BEEF-vdW": 0.54, "r²SCAN+rVV10": 0.44, "range": "0.15 eV, 29% of their mean size", "signs": "agree"}, "energy_over_that_at_4.1_Å_eV": {"rev-vdW-DF2": 0.36, "RPBE": 0.3, "BEEF-vdW": 0.35, "r²SCAN+rVV10": 0.27, "range": "0.09 eV, 28% of their mean size", "signs": "agree"}, "in_rev-vdW-DF2": {"move_off_the_site_Å": 0.02, "height_over_the_clean_face's_outermost_atoms_Å": -0.02, "nearest_neighbours_Å": {"Cu": [2.55, 2.55, 2.55, 2.56, 2.56, 2.56, 2.56, 2.56, 2.56]}, "bader_charge_e": -0.55, "largest_move_of_a_film_atom_Å": 0.05, "it_and_its_neighbours_Å": "Ir 0.00 0.00 -0.02; Cu 1.28 0.74 -2.09; Cu 0.00 -1.49 -2.09; Cu -1.29 0.74 -2.09; Cu 2.56 0.00 0.04; Cu 1.28 2.22 0.04; Cu -1.28 2.21 0.04; Cu 1.28 -2.22 0.04; Cu -2.56 0.00 0.04; Cu -1.28 -2.22 0.04"}}, {"site_under_the_outermost_atoms_Å": 2.1, "the_guest_lies": "in the site", "formation_energy_eV": {"rev-vdW-DF2": 0.44, "RPBE": 0.37, "BEEF-vdW": 0.38, "r²SCAN+rVV10": 0.4, "range": "0.07 eV, 18% of their mean size", "signs": "agree"}, "energy_over_that_at_4.1_Å_eV": {"rev-vdW-DF2": 0.21, "RPBE": 0.18, "BEEF-vdW": 0.19, "r²SCAN+rVV10": 0.23, "range": "0.05 eV, 25% of their mean size", "signs": "agree"}, "in_rev-vdW-DF2": {"move_off_the_site_Å": 0.03, "height_over_the_clean_face's_outermost_atoms_Å": -2.03, "nearest_neighbours_Å": {"Cu": [2.55, 2.55, 2.55, 2.58, 2.58, 2.58, 2.58, 2.58, 2.58, 2.59, 2.59, 2.59]}, "bader_charge_e": -0.55, "largest_move_of_a_film_atom_Å": 0.05, "it_and_its_neighbours_Å": "Ir 0.00 0.00 -2.03; Cu 0.00 1.50 0.04; Cu 1.30 -0.75 0.03; Cu -1.30 -0.75 0.03; Cu 1.29 2.23 -2.06; Cu -1.29 2.23 -2.06; Cu -2.58 0.00 -2.06; Cu 2.58 0.00 -2.06; Cu 1.29 -2.23 -2.06; Cu -1.29 -2.23 -2.06; Cu -1.28 0.74 -4.16; Cu 1.28 0.74 -4.16; Cu 0.00 -1.48 -4.16"}}, {"site_under_the_outermost_atoms_Å": 4.1, "the_guest_lies": "in the site", "formation_energy_eV": {"rev-vdW-DF2": 0.23, "RPBE": 0.18, "BEEF-vdW": 0.19, "r²SCAN+rVV10": 0.17, "range": "0.06 eV, 31% of their mean size", "signs": "agree"}, "in_rev-vdW-DF2": {"move_off_the_site_Å": 0.04, "height_over_the_clean_face's_outermost_atoms_Å": -4.11, "nearest_neighbours_Å": {"Cu": [2.58, 2.58, 2.58, 2.58, 2.58, 2.58, 2.58, 2.58, 2.58, 2.6, 2.6, 2.6]}, "bader_charge_e": -0.57, "largest_move_of_a_film_atom_Å": 0.06, "it_and_its_neighbours_Å": "Ir 0.00 0.00 -4.11; Cu -1.29 2.23 -4.13; Cu -2.58 0.00 -4.13; Cu 1.29 2.23 -4.13; Cu 2.58 0.00 -4.13; Cu 1.29 -2.23 -4.13; Cu -1.29 -2.23 -4.13; Cu 0.00 1.48 -2.00; Cu 1.29 -0.74 -2.00; Cu -1.29 -0.74 -2.00; Cu 0.00 -1.48 -6.24; Cu -1.28 0.74 -6.24; Cu 1.28 0.74 -6.24"}}], "run_times": ["rev-vdW-DF2 single points on a crystal at several volumes in VASP, 2 runs (1 atoms): 359 to 406 s each on 16 vCPUs (AMD EPYC).", "RPBE single points on a crystal at several volumes in VASP, 2 runs (1 atoms): 24 to 35 s each on 16 vCPUs (AMD EPYC).", "BEEF-vdW single points on a crystal at several volumes in VASP, 2 runs (1 atoms): 226 to 333 s each on 16 vCPUs (AMD EPYC, Intel Xeon).", "r²SCAN+rVV10 single points on a crystal at several volumes in VASP, 2 runs (1 atoms): 80 to 81 s each on 16 vCPUs (AMD EPYC).", "a search with the learned potential PET-MAD, 4 runs (54 atoms): 42 to 46 s each on 16 vCPUs (AMD EPYC, Intel Xeon).", "rev-vdW-DF2 relaxation of a slab in VASP, with the learned potential PET-MAD choosing the steps, 5 runs (54 atoms): 520 to 961 s each on 16 vCPUs (AMD EPYC).", "rev-vdW-DF2 single point on a slab in VASP, with Bader's charges by critic2, 4 runs (54 atoms): 702 to 1,567 s each on 16 vCPUs (AMD EPYC).", "RPBE, BEEF-vdW and r²SCAN+rVV10 single points on a slab in VASP, 4 runs (54 atoms): 4,673 to 6,577 s each on 16 vCPUs (AMD EPYC).", "rev-vdW-DF2 test for spin in VASP, 4 runs (54 atoms): 940 to 1,509 s each on 16 vCPUs (AMD EPYC, Intel Xeon)."]}